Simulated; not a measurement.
{"formula": "Ba4ZnN", "space_group": "I4_1/a", "property": "electric field gradients and quadrupole couplings", "method": {"name": "r²SCAN", "program": "dft", "known_error": "These runs use the DFT code's usual PAW data, as the ground state did."}, "notes": ["The gradients are for atoms at rest. Vzz is the tensor's principal value of largest size. A coupling is the size of eQVzz/h, for the isotope's tabulated quadrupole moment Q (Stone, IAEA, INDC(NDS)-0833, 2021).", "The gradients are those of the magnetic state, whose order, uneven filling of the orbitals or slight distortion can give a site a gradient or an asymmetry that the structure's symmetry forbids. Where it makes a site's atoms differ, the largest is given. An NQR line leaves out the hyperfine field of that order, which would split it.", "The remaining notes are on the crystal's structure and ground state.", "r²SCAN can give a metal moments that are too large, or that the real one lacks, and can choose the wrong order."], "caution": "Some of these results are doubtful; see the notes after them.", "structure": {"origin_choice": 2, "cell": {"a": 7.593, "c": 17.677}, "sites": [["Ba", "16f", 0.1511, 0.0087, 0.6992], ["Zn", "4a", 0, 0.25, 0.125], ["N", "4b", 0, 0.25, 0.625]], "relaxed_in": "r²SCAN", "starting_structure": "a calculated one from the Alexandria database"}, "values": {"sites": {"Ba": {"Vzz_1e21_V_per_m2": -17.0, "asymmetry": 0.67, "isotope": "137Ba", "quadrupole_coupling_size_MHz": 96.9, "highest_NQR_line_MHz": 51.9}, "Zn": {"Vzz_1e21_V_per_m2": -1.81, "asymmetry": 0.0, "isotope": "67Zn", "quadrupole_coupling_size_MHz": 5.35, "highest_NQR_line_MHz": 1.6}, "N": {"Vzz_1e21_V_per_m2": 0.94, "asymmetry": 0.0, "Vzz_axis": "along c", "isotope": "14N", "quadrupole_coupling_size_MHz": 0.465, "highest_NQR_line_MHz": 0.348}}}, "ground_state": {"method": "r²SCAN", "program": "dft", "energy_above_hull_meV_per_atom": 65, "magnetic_order": "ferromagnetic", "kind_of_order_is_decided_in_this_method": false}, "notes_on_the_results": {"notes": ["At Ba and Zn, a coarser mesh of k-points may change the gradient by up to a quarter, or by 0.04 × 10²¹ V/m² where it is small.", "The remaining notes are on the crystal's structure and ground state.", "The magnetic order is undecided, since a rougher run with opposed spins, which are slight within the atomic spheres, ended near or below parallel spins and wasn't followed up."]}, "run_times": {"this_property": ["r²SCAN single point with electric field gradients (12 atoms, 392 k-points, spin-polarised): 56 s on 16 vCPUs (Intel Xeon).", "r²SCAN single point with electric field gradients on a coarser k-mesh as a check (12 atoms, 200 k-points, spin-polarised): 2.0 min on 4 vCPUs (Intel Xeon).", "Together these used 23 vCPU-minutes."]}}